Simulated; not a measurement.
{"formula": "Nb2FeGe2", "space_group": "C2/m", "property": "Bader charges", "method": {"name": "r²SCAN, with Bader's analysis of the density", "program": "our DFT code", "known_error": "In our tests on over 100 crystals, our DFT code's and VASP's mean charges of an element differed by 0.01 e in the median, and by about 0.3 e at most, in perchlorates, where our DFT code's match a calculation with all the electrons."}, "notes": ["Sites are numbered by element in the order of the structure's list, and are given only where an element's atoms differ by 0.05 e or more.", "A Bader charge is not an oxidation state: in a salt it's usually smaller, and in an alloy it also counts how the atoms share the space.", "Our own script averages the atoms' charges, and gives any maximum of the density on a bond between two like atoms of a non-metal or metalloid to those atoms.", "Electrons between the atoms, as in an electride, count as an atom's unless the density has a maximum there.", "The remaining notes are on the crystal's structure and ground state.", "r²SCAN puts the magnetic metals Cr, Fe and Co too low in energy beside many of their compounds, so one that has been made can seem unstable, most of all where that element is among its competing phases.", "r²SCAN can give a metal moments that are too large, or that the real one lacks, and can choose the wrong order."], "structure": {"cell": {"a": 9.665, "b": 3.875, "c": 9.294, "beta": 117.63}, "sites": [["Nb", "4i", 0.0047, 0, 0.1739], ["Nb", "4i", 0.185, 0, 0.6017], ["Fe", "4i", 0.2868, 0, 0.1414], ["Ge", "4i", 0.3527, 0, 0.9266], ["Ge", "4i", 0.4705, 0, 0.6193]], "relaxed_in": "r²SCAN", "starting_structure": "a calculated one from the Alexandria database"}, "values": {"mean_charges_e": {"Nb": 1.01, "Fe": -0.21, "Ge": -0.9}, "charges_of_unlike_sites_e": {"Nb1": 1.06, "Nb2": 0.96, "Ge1": -0.73, "Ge2": -1.07}, "mean_basin_volumes_Å3": {"Nb": 15.4, "Fe": 12.3, "Ge": 17.0}}, "ground_state": {"method": "r²SCAN", "program": "our DFT code", "energy_above_hull_meV_per_atom": 132, "magnetic_order": "antiferromagnetic"}, "run_times": {"this_property": ["Our DFT code, r²SCAN single point with Bader charges (20 atoms, 320 k-points, spin-polarised): 80 s on 16 vCPUs (AMD EPYC)."]}}